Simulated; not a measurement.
{"formula": "Zr3Ni4Bi2Sb2", "space_group": "I-42m", "property": "Mössbauer parameters", "of": {"nucleus": "121Sb"}, "method": {"name": "r²SCAN", "program": "dft", "known_error": "In our tests its isomer shifts missed 16 measured ones by 0.5 mm/s on average, and its quadrupole couplings missed 83 measured ones of various elements, three of them Sb's, by 10% in the median."}, "notes": ["The parameters are for atoms at rest. Velocities are for the γ ray of 37.13 keV. The coupling is eQVzz, for the ground level's tabulated quadrupole moment Q of −543 mb (Stone, IAEA, INDC(NDS)-0833, 2021).", "The isomer shift is against InSb, from the density at the nucleus by a straight line that is fitted to the measured shifts of 16 sites. In our tests that line put InSb itself at +0.47 mm/s, and not at zero. How well it ranks similar crystals hasn't been tested.", "Spin–orbit coupling is left out, which can move the gradients at and beside Bi and Sb. In our tests it moved some heavy elements' by next to nothing, and Bi's in Bi₂Se₃ by over half."], "caution": "The crystal's structure or ground state is in some doubt; see the notes after the results.", "values": {"sites": {"Sb": {"isomer_shift_mm_per_s": 2.09, "quadrupole_coupling_mm_per_s": -3.08, "Vzz_1e21_V_per_m2": 7.03, "asymmetry": 0.45, "Vzz_axis": "at right angles to c"}}}, "structure": {"cell": {"a": 6.155, "c": 12.026}, "sites": [["Zr", "2a", 0, 0, 0], ["Zr", "4d", 0, 0.5, 0.25], ["Ni", "8i", 0.2365, 0.2365, 0.1256], ["Bi", "4e", 0, 0, 0.2686], ["Sb", "4c", 0, 0.5, 0]], "relaxed_in": "r²SCAN", "starting_structure": "a calculated one from the Open Quantum Materials Database"}, "ground_state": {"method": "r²SCAN", "program": "dft", "energy_above_hull_meV_per_atom": 20, "magnetic_order": "none"}, "notes_on_the_results": {"notes": ["By Löwdin's projections, Sb's valence shell holds 1.58 s and 3.84 p electrons, of which the p orbital along the axis of Vzz holds 1.27 electrons, and the two across it 1.28 each on average. These counts move charge from anions to cations, so they compare only between sites with like neighbours, and to about 0.03 electron. In our tests an imbalance of under 0.2 electron followed the gradient poorly. In a few test crystals an s electron was worth about −19 mm/s of shift, and a p electron +1.", "The remaining notes are on the crystal's structure and ground state.", "The crystal lies 20 meV per atom above another structure of this formula, one from OQMD in space group I-42m too but with its atoms arranged differently.", "Without spin–orbit coupling, a narrow gap in r²SCAN of a compound of Sb, Te, Hg or Tl can be too wide as well as too narrow."]}, "run_times": {"this_property": ["r²SCAN single point with electric field gradients (11 atoms, 200 k-points): 24 s on 4 vCPUs (AMD EPYC).", "r²SCAN single point (11 atoms, 200 k-points): 26 s on 4 vCPUs (AMD EPYC).", "Together these used 3.3 vCPU-minutes."]}}